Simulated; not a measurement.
{"formula": "Na2U2HfTe6", "space_group": "C2/m", "property": "relaxed structure and formation energy", "method": {"name": "r²SCAN+rVV10", "program": "dft", "known_error": "On compounds of Pa to Cm in our tests, with or without rVV10, it missed over 50 measured formation enthalpies by 0.07 to 0.08 eV per atom and 147 volumes by 2.2% on average. Its competing phases and elements may have used any of our builds. Put on one zero, their energies agreed within 0.13 meV per atom in nine of ten, but about one magnetic run in fifty ended in another state."}, "notes": ["A learned potential took the relaxation's first steps, and DFT finished it. No distortion of lower symmetry was looked for, except any that an order of spins or orbitals brings, so the crystal may be unstable against one.", "The values with spin–orbit coupling rest on a further run, with no atom moved and the spins started along c. All the others leave it out. With Pa to Cm we haven't tested the coupling's effect on the formation energy against measurement, and it can differ much between functionals and between programs.", "The hull is built from a list of measured and predicted phases of these elements, in the same method. Most of those were relaxed by a learned potential and then loosely by DFT, which in a few left the potential's cell as it was.", "In our tests the cohesive energies of 22 transition metals missed by 0.4 eV per atom on average, and a compound carries its elements' errors in proportion.", "In our tests the cohesive energies of Th to Cm missed by up to 1 eV per atom.", "A label such as Te1 counts that element's sites, in the structure's order.", "Our list of phases has no other structure of this formula, so none was compared.", "A partly filled 5f shell has several states in r²SCAN, and a calculation can end in one that is up to 0.1 eV per atom above the lowest, with another gap and another ranking of the magnetic orders. In our tests, r²SCAN's volumes for metals with moments on uranium ran from 4% too small to 7% too large.", "The moments on uranium are the spins alone, without the orbital moment, which opposes the spin and is usually as large or larger. The real moments on uranium, and their order, may be quite different, and in many such metals they vanish.", "Uranium has no stable isotope, so this crystal is radioactive.", "r²SCAN+rVV10 can give a metal moments that are too large, or that the real one lacks, and can choose the wrong order."], "caution": "Some of these results are doubtful; see the notes after them.", "values": {"formation_energy_eV_per_atom": -1.073, "energy_above_hull_meV_per_atom": 35, "cohesive_energy_eV_per_atom": 4.35, "band_gap_eV": 0.0, "states_at_fermi_level_per_eV_per_atom": 0.08, "unenhanced_sommerfeld_coefficient_mJ_per_K2_per_mol_of_atoms": 0.19, "density_g_per_cm3": 6.67, "volume_Å3_per_atom": 33.2, "magnetic_order": "ferromagnetic", "kind_of_order_is_decided_in_this_method": false, "net_moment_μB_per_formula_unit": 6.0, "formation_energy_with_spin_orbit_eV_per_atom": -1.053, "band_gap_with_spin_orbit_eV": 0.0, "states_at_fermi_level_with_spin_orbit_per_eV_per_atom": 0.14, "dimensions_of_bonding": 3, "is_polar": false, "nearest_neighbours_Å": {"Hf–Te": 2.92, "U–Te": 3.13, "Na–Te": 3.17}, "neighbours": {"Na": "6 Te (2 at 3.17, 2 at 3.18 and 2 at 3.23 Å) [NaTe₆ octahedron, angles 80 to 96°]", "U": "6 Te (2 at 3.13, 2 at 3.14 and 2 at 3.15 Å) [UTe₆ octahedron, angles 84 to 92°]", "Hf": "6 Te (4 at 2.92 and 2 at 2.93 Å) [HfTe₆ octahedron, angles 87 to 93°]", "Te1": "1 Hf at 2.93 Å, 2 U at 3.13 Å and 2 Na at 3.18 Å", "Te2": "1 Hf at 2.92 Å, 2 U at 3.14 and 3.15 Å and 2 Na at 3.17 and 3.23 Å"}, "lowest_mixture_of_other_formulas": [{"formula": "NaUTe2", "space_group": "R-3m", "share_of_atoms": 0.727, "formation_energy_eV_per_atom": -1.156, "structure_is_from": "Alexandria"}, {"formula": "HfTe2", "space_group": "P-3m1", "share_of_atoms": 0.273, "formation_energy_eV_per_atom": -0.981, "structure_is_from": "the Materials Project"}], "energy_above_that_mixture_meV_per_atom": 35}, "structure": {"cell": {"a": 7.585, "b": 13.007, "c": 7.844, "beta": 109.33}, "sites": [["Na", "4g", 0, 0.1744, 0], ["U", "4h", 0, 0.3329, 0.5], ["Hf", "2c", 0, 0, 0.5], ["Te", "4i", 0.23, 0, 0.2652], ["Te", "8j", 0.239, 0.1543, 0.7372]], "relaxed_in": "r²SCAN+rVV10", "before_relaxation": {"source": "a calculated one from the Alexandria database", "space_group": "C2/m", "cell": {"a": 7.382, "b": 12.754, "c": 8.16, "beta": 108.15}, "sites": [["Na", "4g", 0, 0.1717, 0], ["U", "4h", 0, 0.3321, 0.5], ["Hf", "2c", 0, 0, 0.5], ["Te", "4i", 0.2397, 0, 0.2708], ["Te", "8j", 0.2399, 0.1566, 0.7314]]}}, "notes_on_the_results": {"notes": ["The states at the Fermi level are averaged over about 0.1 eV. Its bands overlap so little that this average may be what gives it most of them, so they and the Sommerfeld coefficient are only rough.", "Through its 6 Te, Na shares edges with 3 Na, 4 U and 2 Hf, and corners with 4 U and 2 Hf. Through its 6 Te, U shares edges with 4 Na, 3 U and 3 Hf, and corners with 4 Na. Through its 6 Te, Hf shares edges with 4 Na and 6 U, and corners with 4 Na.", "The formation energy is relative to bcc Na, α-U, hcp Hf and trigonal Te.", "The magnetic order is undecided, since an order that lay near or below parallel spins in rougher runs has no final run on this structure.", "It has no gap, as the valence and conduction bands overlap, by at least 0.08 eV. DFT can miss strong correlation in the 5f bands of uranium, so the real states at the Fermi level may be quite different.", "With spin–orbit coupling it has no gap, as the valence and conduction bands, of both spins together, overlap by at least 0.30 eV. Without it there is none, as they overlap by at least 0.08 eV. The two overlaps come from different k-points, so a change in them needn't all be the coupling's.", "Its bands, in r²SCAN+rVV10, touch or overlap only slightly, and that functional can close a real gap."]}, "run_times": {"relaxation_and_ground_state": ["The learned potential PET-OMat, first guess at the structure, which DFT may not use (11 atoms): 7 s on 4 vCPUs (AMD EPYC).", "r²SCAN+rVV10 single point (11 atoms, 24 k-points, spin-polarised): 5.1 min on 4 vCPUs (Intel Xeon).", "r²SCAN+rVV10 single point, 14 runs (spin-polarised): from 81 s (11 atoms, 135 k-points, light settings) to 6.3 min (22 atoms, 80 k-points, light settings) on 16 vCPUs (Intel Xeon), summing to 45 min.", "r²SCAN+rVV10 relaxation (11 atoms, 5×5×5 k-mesh, spin-polarised, 8 steps): 8.8 min on 16 vCPUs (Intel Xeon).", "r²SCAN+rVV10 relaxation (22 atoms, 32 k-points, spin-polarised, 5 steps): 26 min on 32 vCPUs (Intel Xeon).", "r²SCAN+rVV10 single point, 9 runs: from 14 s (11 atoms, 135 k-points, light settings) to 9.3 min (22 atoms, 140 k-points, spin-polarised) on 16 vCPUs (Intel Xeon), summing to 35 min.", "r²SCAN+rVV10 relaxation, with its SCF unconverged (22 atoms, 32 k-points, spin-polarised): 13 min on 16 vCPUs (Intel Xeon).", "r²SCAN+rVV10 single point with band energies, 4 runs (11 atoms, 294 k-points, spin-polarised): from 3.0 min to 4.2 min (both of those: bands at 51 k-points) on 16 vCPUs (Intel Xeon), summing to 14 min.", "r²SCAN+rVV10 single point with density of states (11 atoms, 4×4×4 k-mesh, 8×8×8 k-mesh for the density of states, spin-polarised): 1.9 min on 16 vCPUs (Intel Xeon).", "r²SCAN+rVV10+SOC single point with density of states (11 atoms, 4×4×4 k-mesh, 8×8×8 k-mesh for the density of states): 6.7 min on 16 vCPUs (Intel Xeon).", "r²SCAN+rVV10+SOC single point with band energies (11 atoms, 4×4×4 k-mesh, bands at 12 k-points): 4.8 min on 16 vCPUs (Intel Xeon).", "Together these used 49 vCPU-hours."]}}